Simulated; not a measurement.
{"formula": "Zr2Cu2Al", "space_group": "Cmmm", "property": "orbital make-up of the electronic states", "method": {"name": "r²SCAN, with Löwdin's projections of the states", "program": "our DFT code", "known_error": "In our tests on 61 crystals, our DFT code and VASP agreed within 0.05 eV on a centre and 1 point on a share nine times in ten, but another choice of orbitals often changes a share by 10 to 60% of itself, and typically moves a centre by 0.1 eV, or by 0.3 for an early metal's d and 0.7 for a metal's p."}, "notes": ["Our DFT code projects the states on free atoms' orbitals, made orthogonal by Löwdin's method, and our own script averages over energy, so counts and shares are approximate.", "A shell's centre is the mean energy of the middle 80% of its filled states, over all its element's atoms, and its marks are the means around their 10% and 90% points. Its count includes its share of the bonds, so a formally empty shell has one too.", "Energies are from the Fermi level, and states are counted down to −12 eV, or −17 for Zr 4d and Al 3p. A shell may have gaps between its marks, so its centre is a mean and needn't be a level. Weight in a distant band can pull a mark far out, and the centre too.", "Densities of states are of both spins, and are converged to about 5%, except beside narrow peaks and in dips. Those at the Fermi level are averaged over about 0.1 eV, so beside a steep edge they take in its tail.", "The rest of the states lies in shells that aren't named, such as most elements' outer s, or in no orbital, as between the atoms. Most metals' empty p shells aren't projected on, so their neighbours' counts and shares take in part of that weight."], "values": {"filled_shells": {"Zr 4d": {"electrons_per_atom": 3.2, "centre_eV": -1.96, "lower_mark_eV": -4.8, "upper_mark_eV": -0.2}, "Cu 3d": {"electrons_per_atom": 9.6, "centre_eV": -3.53, "lower_mark_eV": -4.3, "upper_mark_eV": -2.6}, "Al 3p": {"electrons_per_atom": 2.5, "centre_eV": -2.52, "lower_mark_eV": -5.6, "upper_mark_eV": -0.6}}, "states_at_the_fermi_level_per_eV_per_atom": 0.71, "mean_states_per_eV_per_atom_in_ranges_from_the_fermi_level": {"−1.5 to 0 eV": 0.7, "−0.3 to 0 eV": 0.84, "0 to 0.3 eV": 0.65, "0 to 1.5 eV": 0.57}, "shares_at_the_fermi_level_percent": {"Zr 4d": 66, "Al 3p": 11, "Cu 3d": 9, "the rest": 14}, "states_at_the_fermi_level_per_eV_per_atom_of_its_element": {"Zr 4d": 1.17, "Cu 3d": 0.16, "Al 3p": 0.39}}, "structure": {"cell": {"a": 4.169, "b": 13.023, "c": 3.106}, "sites": [["Zr", "4i", 0, 0.123, 0], ["Cu", "4j", 0, 0.3028, 0.5], ["Al", "2c", 0.5, 0, 0.5]], "relaxed_in": "r²SCAN", "starting_structure": "a calculated one from the Materials Project"}, "ground_state": {"method": "r²SCAN", "program": "our DFT code", "energy_above_hull_meV_per_atom": 33, "magnetic_order": "none"}, "notes_on_the_results": {"notes": ["Within 1.5 eV of the Fermi level the density of states, per eV and atom and averaged over about 0.1 eV, is highest (0.90) at −0.35 eV. Within 1.5 eV of the Fermi level it is lowest (0.43) at the upper end of that range."]}, "run_times": {"this_property": ["Our DFT code, r²SCAN single point with density of states (5 atoms, 891 k-points, 6,069-point k-mesh for the density of states): 15 s on 16 vCPUs (AMD EPYC)."]}}